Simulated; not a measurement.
{"film": "amorphous Ga–Zn oxide (Ga:Zn = 2:1)", "defect": "one H in an oxygen vacancy", "series": "Single H atoms in oxygen vacancies in amorphous Ga–Zn oxide (Ga:Zn = 2:1), from site to site", "method": "Plane-wave PAW DFT in our DFT code, at the one k-point (¼, ¼, ¼) and at the film's own fixed lattice. r²SCAN found the structures, with the middle of a smooth cutoff at 330 eV in the searches and then at 540 eV. HSE06, DD-PBE0 and HISS are single points at those structures, at 510 eV. DD-PBE0 has 1/ε∞ = 0.313 of exact exchange, by the film's calculated ε∞, and HISS is a double range-separated hybrid. An even number of electrons was relaxed without spin, and then tested for a lower magnetic state in r²SCAN, but in the hybrids only at saddles with a narrow gap. \"HSE06, relaxed\" is no single point, but has each structure converged again in HSE06. At each charge DFT relaxed starting structures about the site, and for a full shell that stayed there a learned potential proposed more. The lowest form at the site was taken, which needn't be the lowest in the cell. Where hops were searched, it then settled, step by step, into any lower minimum that it reaches with its electrons kept, either over less than 0.2 eV or, if that minimum is no hop away, by a way no higher than its lowest hop. Values are for the settled form unless they say otherwise. Only forms with the H on metal were searched, and a hydroxyl beside trapped electrons may lie lower. Further electrons count as the defect's if a metal within 4.2 Å of the H has a good share of them, so their trap may be a new bond beside it. Some starts at −1 moved metals or an O by 1 to 3 Å to make room for one, and how fast such a form arises is unknown. The learned potential followed up only the first round of those starts, and only where that gave a new or lower form. A formation energy has the Fermi level at the conduction edge, counts O from ½O₂ and H from ½H₂ at rest, and has Kumagai and Oba's correction for a charge's images. A level (q/q′) is the Fermi level at which those charges tie. Levels are counted from the same method's conduction edge in the perfect cell, with its atoms at rest, so a negative one is in the gap and a positive one in the band. That edge is at Γ, from a 2×2×2 mesh. Electrons that spread over more than a quarter of the atoms are the band's, and give no value. Atoms' shares and charges, lengths and harmonic wavenumbers are r²SCAN's. A free energy adds the ideal gas and three modes for each atom that comes or goes, and no other change in the film's vibrations or edges. To see whether the glass itself had relaxed, each full shell's form was undone, with any missing O put back in the best of up to 25 holes. A form one hop away wasn't, and may include such a gain. It's the end of one of the lowest few hops, and others may end lower. In, Ga and Zn count as bonded to O within 2.65, 2.35 and 2.5 Å, and to H within 2.45, 2.2 and 2.25. A bond to O is broken or made if it passes that by 0.15 Å on both sides. Coordinates are in Å from the O, the vacant site, the H or the middle of two H.", "film's_making": "The film is modelled by 8 cubic, periodic and stoichiometric cells of 168 atoms, with no surface and no hydrogen of their own. A learned potential cooled each from a melt, at 10 K/ps from 1,900 to 700 K, at no pressure. r²SCAN relaxed the cells to zero pressure, though a cube keeps a shear stress of about 1 GPa, and aged them: it put a vacancy (neutral, and +2) or a proton at each O, or a hydride beside each metal atom, relaxed, undid that and relaxed again, and kept any form that was over 0.04 eV lower with no O–O or metal–metal bond. A wider search can still find lower ones. A sputtered or ALD film isn't made so, and its structure may differ.", "known_errors": "At 34 sites r²SCAN's search was repeated with twice the effort and another seed. Of their 60 forms, 49 kept their energy within 0.05 eV. Seven came out lower, by up to 0.4 eV (about 30% of r²SCAN's gap), and four higher, by up to 0.75. Forms in five compositions were relaxed again in cells eight times as large, in r²SCAN at the lower cutoff and with no new search. Some bare vacancies then gave their electrons to the band, and fell by 0.4 to 1.5 eV (30% of r²SCAN's gap or more), so the small cell can hold forms that a film wouldn't. They were all three neutral ones whose filled level lay within 0.3 eV of the conduction edge, three of 13 from there to 0.7, and seven of nine at +1 within 0.6, but none of 13 deeper forms. With electrons kept at the defect, 39 levels moved by 0.05 eV (root mean square; 4% of that gap), and 81 formation energies by 0.06, but 20 others, in which more than five atoms move over 0.5 Å, by 0.18 (15%). At the same structures, 16 r²SCAN levels differed in VASP by 0.04 eV, and 40 formation energies by 0.07 (root mean squares; 3 and 5% of the gap). From each method's conduction edge, 29 levels lay on average 0.57 eV higher in r²SCAN than in the RPA with G₀W₀'s edge, and 0.40 higher in HSE06 (19 and 14% of G₀W₀'s gap). DD-PBE0's and HISS's differed from the RPA's by 2 and 5% of it (root mean squares), though their gaps are 17% wider. Those tests were made before starts that rearrange the film were added at −1. With about twice the starts, that form's energy then stayed within 0.05 eV at 11 of 16 sites, fell at two, by up to 0.7 eV (about half of r²SCAN's gap), and rose at three, by up to 0.5. In cells eight times as large, 20 forms with two electrons trapped beside one H were relaxed again too. Five of the nine whose filled level lay over r²SCAN's conduction edge or within 0.3 eV of it gave them to the band, but none of 11 deeper ones. With their electrons kept, their levels moved by 0.05 eV (root mean square; 3% of r²SCAN's gap). ", "lab_check": "We found no measured thermodynamic level or formation energy of this defect in an amorphous film, so those and their trends with composition are unchecked. In crystalline ZnO, r²SCAN makes H on an O site a shallow donor, as is observed. Five of hydrogen's harmonic wavenumbers in crystalline ZnO and In₂O₃ were 5.3% from measured ones in r²SCAN (root mean square, with the stretches' anharmonicity taken out), which just misses our bar of 5%. This defect's two were 8% low and 5% high. HSE06's gap of amorphous InGaZnO₄ is 21% under measured ones, and DD-PBE0's and HISS's are 8 to 9% over.", "cell": {"atoms": "Ga48 Zn24 O96", "side_Å": 12.94, "film's_density_g/cm³": 5.08}, "site": "cell 8, site 160 (Ga2Zn), an O that was chosen at random, apart from its cell's others", "that_O_in_the_perfect_film": {"its_metals_(and_how_many_O_each_has)": "Ga at 1.84 Å (5 O), Ga at 1.85 Å (4 O), Zn at 1.89 Å (4 O)", "Bader_charge_e": -1.3, "electron's_potential_energy_over_the_mean_at_O_eV": 0.13, "atoms_within_3.5_Å_xyz": "O 0.00 0.00 0.00; Ga 1.00 -1.52 -0.30; Ga -1.68 -0.76 0.15; Zn 0.39 1.73 -0.64; O -0.90 -2.42 -0.19; O 2.67 -0.58 -0.70; O -2.22 -0.21 1.80; O 1.07 -1.92 -2.12; O -1.27 2.52 -1.30; O 1.03 2.85 0.89; O -2.97 -0.36 -1.06; O 0.56 -1.77 2.59; O 2.58 0.54 1.97; Zn -0.94 -0.69 3.16; Ga 1.38 1.96 2.52"}, "cell's_gap_eV": {"r²SCAN": 2.05, "HSE06": 3.3, "DD-PBE0": 4.65, "HISS": 4.25, "HSE06, relaxed": 3.33}, "calculated_static_permittivity_in_the_correction": 10.4, "charges": [{"charge": "+1", "starting_structures": "28", "hydrogen_is": "H on metal", "hydrogen": [{"nearest_O_Å": 2.601, "its_metals": "Ga at 1.68 Å (4 O), Zn at 1.71 Å (3 O)", "Bader_charge_e": -0.43}], "from_the_chosen_site_Å": 0.12, "film's_change": {"furthest_move": "Ga by 1.17 Å", "move_over_0.5_Å": "1 Ga, 3 O and 2 Zn", "bonds_broken": "3 Zn–O", "bonds_made": "1 Ga–O and 2 Zn–O"}, "atoms_within_3.5_Å_xyz": "H 0.00 0.00 0.00; Ga 0.75 -1.47 -0.31; Zn 0.26 1.61 -0.52; O 2.45 -0.55 -0.67; O -1.01 -2.43 -0.16; O -2.33 -0.23 1.72; O -1.40 2.39 -1.14; O 0.91 -1.93 -2.12; O 0.92 2.77 0.95; Ga -2.54 -1.64 0.53; O 2.41 0.52 2.02; O 0.40 -1.70 2.70; Zn -1.08 -0.51 3.14; O 1.64 2.49 -1.59; O 1.64 -2.90 0.58; O -3.27 -0.71 -0.90", "H's_wavenumbers_cm⁻¹": [1583, 1000, 594], "formation_energy_eV": {"r²SCAN": 3.74, "HSE06": 3.95, "DD-PBE0": 4.63, "HISS": 4.75, "HSE06, relaxed": 3.97}, "of_which_the_images'_correction_in_r²SCAN_eV": 0.08, "to_add_for_a_free_energy_eV": {"note": "Those two gases can't be in equilibrium together. In H₂, water sets a far lower potential for O, which wasn't calculated."}}, {"charge": "0", "starting_structures": "12, of which 8 gave electrons to the conduction band", "hydrogen_is": "H on metal", "hydrogen": [{"nearest_O_Å": 2.642, "its_metals": "Ga at 1.66 Å (4 O), Zn at 1.74 Å (3 O)", "Bader_charge_e": -0.44}], "trapped_electrons": {"of_the_highest_filled_level": "Ga with 3 O has 33% (and gains 0.56 e), Zn with 4 O has 12% (and gains 0.12 e)", "closest_of_those_metals": "Ga–Zn at 3.10 Å, against 3.10 in the perfect film"}, "from_the_chosen_site_Å": 0.11, "film's_change": {"furthest_move": "O by 2.08 Å", "move_over_0.5_Å": "3 O, 2 Ga and 1 Zn", "bonds_broken": "2 Ga–O", "bonds_made": "3 Ga–O and 1 Zn–O"}, "trapped_electrons'_Kohn–Sham_level_eV": {"r²SCAN": -0.91, "HSE06": -1.62, "DD-PBE0": -2.81, "HISS": -2.24, "HSE06, relaxed": -1.57}, "formation_energy_eV": {"r²SCAN": 5.41, "HSE06": 5.51, "DD-PBE0": 5.77, "HISS": 6.35, "HSE06, relaxed": 5.5}}, {"charge": "−1", "starting_structures": "99, of which 17 gave electrons to the conduction band, 7 trapped their charge elsewhere in the film and 7 went to another place or bonding", "hydrogen_is": "H on metal", "hydrogen": [{"nearest_O_Å": 2.533, "its_metals": "Zn at 1.68 Å (3 O), Ga at 1.68 Å (4 O)", "Bader_charge_e": -0.45}], "trapped_electrons": {"of_the_highest_filled_level": "Ga with 3 O has 17% (and gains 0.68 e), Ga with 3 O has 15% (and gains 0.66 e)", "closest_of_those_metals": "Ga–Ga at 2.38 Å, against 3.25 in the perfect film"}, "from_the_chosen_site_Å": 0.53, "film's_change": {"furthest_move": "O by 2.11 Å", "move_over_0.5_Å": "5 O, 2 Ga and 1 Zn", "bonds_broken": "3 Ga–O and 1 Zn–O", "bonds_made": "3 Ga–O and 3 Zn–O"}, "atoms_within_3.5_Å_xyz": "H 0.00 0.00 0.00; Zn 0.55 1.58 -0.11; Ga -1.19 -1.07 0.54; O 0.41 -1.93 1.59; O -1.05 2.33 -0.87; O -2.65 -0.41 -0.55; O 2.74 -0.55 -0.10; O 1.24 -2.05 -1.45; Ga 1.78 -2.13 0.37; O -1.88 -0.39 2.14; O -1.36 -2.69 -0.36; O 1.08 2.58 1.49; O -1.31 -0.08 -3.01; Ga -1.74 1.58 -2.35; O 2.02 2.43 -1.11; Ga 2.68 -0.82 -1.99; O 1.62 0.25 -3.09", "H's_wavenumbers_cm⁻¹": [1713, 888, 641], "trapped_electrons'_Kohn–Sham_level_eV": {"r²SCAN": -1.66, "HSE06": -2.53, "DD-PBE0": -3.77, "HISS": -3.28, "HSE06, relaxed": -2.49}, "formation_energy_eV": {"r²SCAN": 4.65, "HSE06": 4.36, "DD-PBE0": 3.97, "HISS": 4.59, "HSE06, relaxed": 4.34}, "of_which_the_images'_correction_in_r²SCAN_eV": 0.12, "to_add_for_a_free_energy_eV": {"note": "Those two gases can't be in equilibrium together. In H₂, water sets a far lower potential for O, which wasn't calculated."}}], "level_(+1/−1)_from_the_conduction_edge_eV": {"r²SCAN": 0.45, "HSE06": 0.2, "DD-PBE0": -0.33, "HISS": -0.08, "HSE06, relaxed": 0.19}, "stable_charge_at_the_conduction_edge,_before_any_hop": {"r²SCAN": "+1", "HSE06": "+1", "DD-PBE0": "−1", "HISS": "−1", "HSE06, relaxed": "+1"}, "those_methods_agree_on_it": false, "formation_energy_of_this_site's_vacancy_with_no_H,_before_any_settling_elsewhere,_by_charge_eV": {"+2": {"r²SCAN": 5.12, "HSE06": 5.58, "DD-PBE0": 6.86, "HISS": 6.84, "HSE06, relaxed": 5.6}, "0": {"r²SCAN": 4.16, "HSE06": 4.0, "DD-PBE0": 4.16, "HISS": 4.51, "HSE06, relaxed": 4.0}}, "energy_of_filling_it_from_H₂,_for_each_H,_with_electrons_at_the_conduction_edge_eV": {"from charge 0 to +1": {"r²SCAN": -0.42, "HSE06": -0.05, "DD-PBE0": 0.48, "HISS": 0.24, "HSE06, relaxed": -0.03}, "from charge +2 to +1": {"r²SCAN": -1.37, "HSE06": -1.62, "DD-PBE0": -2.22, "HISS": -2.09, "HSE06, relaxed": -1.63}}, "notes": ["At charge −1, the film doesn't go back once the defect is undone, but in r²SCAN stays 0.10 eV over where it began."], "note_on_the_runs": "A run of rough relaxations has up to four, with the time of all and the steps of the longest.", "run_times": ["rough r²SCAN relaxations of a search, in our DFT code, 79 runs (168 atoms): 102 to 2,349 s each on 4 vCPUs (AMD EPYC, AMD EPYC 9755, Intel Xeon).", "relaxations with a learned potential, and not DFT, 2 runs (168 atoms): 7 s each on one shared H100.", "r²SCAN relaxation and single point, in our DFT code, 3 runs (168 atoms): 12 to 14 s each on one H100.", "single points in HSE06, DD-PBE0, HISS, with the search for lower states, in our DFT code, 5 runs (168 atoms): 37 to 157 s each on one H100.", "HSE06 relaxation and single point, in our DFT code, 5 runs (168 atoms): 20 to 57 s each on one H100.", "rough r²SCAN relaxations of a search, in our DFT code, 2 runs (168 atoms): 9 to 11 s each on one H100.", "r²SCAN force constants by finite differences, in our DFT code, 3 runs (168 atoms): 166 to 382 s each on 8 vCPUs (AMD EPYC, AMD EPYC 9755).", "r²SCAN relaxation and single point, in our DFT code, 4 runs (168 atoms): 240 to 603 s each on 8 vCPUs (AMD EPYC 9755, Intel Xeon).", "the molecule O₂ in each method, in our DFT code (2 atoms): 43 s on one H200.", "the molecule H₂ in each method, in our DFT code (2 atoms): 56 s on one H200.", "single points in r²SCAN, HSE06, DD-PBE0, HISS, with the search for lower states, in our DFT code (168 atoms): 124 s on one H100.", "single points in HSE06, with the search for lower states, in our DFT code (168 atoms): 38 s on one H100."]}